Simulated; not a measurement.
{"property": "binding energies and charge levels of a defect pair", "host": "zinc-blende InP", "formula": "InP", "space_group": "F-43m", "defect": "Mg on a site of In next to an interstitial H", "symbol": "Mg_In–H_i", "method": "The defects' values and the gaps are calculated by DFT, and not measured. The main ones are the hybrid HSE06's, with r²SCAN's beside them where those were obtained. The program is the DFT code, a plane-wave PAW code, at 420 eV, with one mean-value k-point in each supercell. In every functional the cell is held at r²SCAN's lattice, and the host's sites and the distances between them are r²SCAN's. At each charge r²SCAN relaxed many starts in the small cell (sites, bonds made or broken, spins and random moves), and the best of those in the main cell. HSE06 then relaxed the best few at the charges that might be stable, with further starts where a carrier might settle on one atom. In the main cell the lowest states' energies add r²SCAN's change from that k-point to a 2×2×2 mesh. Charged cells have Kumagai and Oba's correction (Phys. Rev. B 89, 195205), by our own code, with the static permittivity. Band edges are the perfect crystal's in the same functional, a hybrid's from a coarse mesh plus r²SCAN's change to a fine one, and they aren't shifted to the measured gap. As a check of the size, r²SCAN's lowest structures were relaxed again in the large cell. There is no spin–orbit coupling, dispersion term or vibrational energy. Each run's spin is collinear and fixed. Open shells with no net spin were tried only on dangling bonds in a covalent crystal, or where some moments had turned over by themselves. Holes on separate anions were mostly tried only with parallel spins, so their net spin is undecided.", "known_error": "Against 60 measured levels of pairs, most of them in Si and none a deep one in an oxide, this method's HSE06 missed by 0.09 eV on average and by at most 0.42, so close levels or spins may be in the wrong order, and 14 of the 60 came out metastable or at or beyond a band's edge. Against 18 measured binding energies HSE06 missed by 0.21 eV on average and by at most 0.74, nearly always binding too strongly. Other functionals' values weren't checked against measurements. Levels in wide-gap oxides and nitrides are probably less sure, since they move with the share of exact exchange. The large cell moved about 95% of r²SCAN's levels and bindings by 0.09 eV or less, though it tends to move a layered host's further. Searching 61 defects again, with three times the random moves, found a lower state in HSE06 for 5 of them, by 0.2 to 0.5 eV, and at 7 of 183 stable charges.", "definitions": "The two parts are nearest neighbours of their kinds of site, and an interstitial lies beside its partner or on an atom beside it. A binding energy is the separate parts' energy less the pair's, so it's positive where they attract. At a fixed charge the parts share it in the cheapest way that their counted states allow, which may leave a hole (h⁺) or an electron (e⁻) to the crystal. At a given Fermi level each has its own stable charge, and electrons come and go at that level. A neutral defect is the lowest of its neutral state and its charged ones with their carriers given to the crystal, at the band's edge or self-trapped. Each charge has the lowest sites, shape and spin that were found for it, so a level may join states on unlike sites. Levels are thermodynamic. Stable charges, structures and unlabelled values are HSE06's. A level at or just beyond an edge is of a localised state, and may lie inside the real gap, above all where HSE06's is too narrow. Another functional's values are for the same charges, from its own valence band, and may lie outside its own gap. They're left out where no such state was obtained in it, or its lowest isn't counted. A state isn't counted if a carrier has over 30% of its weight spread on the far half of the atoms, so shallow, hydrogen-like levels are missing, and such a donor or acceptor shows as charged across the gap. Nor is one in which the host breaks down at an extreme charge, by joining its anions with more holes than the parts bring or by further atoms leaving their sites, though most that have a milder charge's shape do count, as do most pairs with v_O at +2. Such states weren't searched in full. A state's energy is its cell's less the perfect cell's, with its electrons exchanged at the valence band's top and no reservoir for its atoms. Its nearest atoms are in Å from its middle. An atom's moment is the spin in its share of the cell, which can be a neighbour's dangling bond's. A small v is a vacancy.", "notes_with_values_in_HSE06_unless_they_name_another_method": [], "band_gap_eV": {"HSE06": 1.35, "r2SCAN": 1.03}, "binding_energies": {"at_fixed_charge": [{"reaction": "Mg_In(-1) + H_i(+1) → Mg_In–H_i(0)", "binding_eV": {"HSE06": 0.67, "r2SCAN": 0.63, "r2SCAN_in_the_large_cell": 0.62}}], "by_fermi_level_in_HSE06": [{"fermi_level": "the valence band's top", "reaction": "Mg_In(-1) + H_i(+1) → Mg_In–H_i(0)", "binding_eV": {"HSE06": 0.67}}, {"fermi_level": "mid-gap", "reaction": "Mg_In(-1) + H_i(+1) → Mg_In–H_i(0)", "binding_eV": {"HSE06": 0.67}}, {"fermi_level": "the conduction band's bottom", "reaction": "Mg_In(-1) + H_i(-1) → Mg_In–H_i(0) + 2 e⁻", "binding_eV": {"HSE06": 0.61}}], "between_neutral_defects_in_HSE06": {"binding_eV": {"HSE06": 2.02}, "with_their_carriers_in_the_crystal": ["Mg_In(-1)", "H_i(+1)"]}}, "stable_charges_in_HSE06": [0], "charge_transition_levels": [], "parts_alone": {"Mg_In": {"stable_charges_in_HSE06": [-1], "charge_transition_levels": []}, "H_i": {"stable_charges_in_HSE06": [1, -1], "charge_transition_levels": [{"transition": "(+1/-1)", "above_valence_band_eV": {"HSE06": 1.33, "r2SCAN": 1.03, "r2SCAN_in_the_large_cell": 1.03}, "below_conduction_band_in_HSE06_eV": 0.03}], "levels_of_metastable_charges_between": [{"transition": "(0/-1)", "above_valence_band_eV": {"HSE06": 1.02, "r2SCAN": 0.75, "r2SCAN_in_the_large_cell": 0.75}, "below_conduction_band_in_HSE06_eV": 0.33}]}}, "states": [{"method": "HSE06, with r²SCAN's change to the finer mesh in its energy", "charge": 0, "stable_for_fermi_levels_eV": [0.0, 1.35], "net_spin_μB": 0, "structure": "One H lies between the sites, with 1 P at 1.41 Å. One Mg lies 0.58 Å from a 4-fold site of In, with 1 H at 2.09 Å and 3 P at 2.47 Å. Those two atoms are 2.09 Å apart.", "energy_eV": {"HSE06": 3661.778}, "of_which_Kumagai_Oba_correction_eV": 0, "nearest_atoms": ["H 0.60 0.61 0.60", "Mg -0.60 -0.61 -0.60", "P 1.42 1.42 1.42", "P -1.77 -1.77 1.23", "P 1.23 -1.77 -1.77", "P -1.77 1.23 -1.77", "In -0.32 2.76 2.76", "In 2.76 2.76 -0.32", "In 2.76 -0.33 2.76"], "next_state_found": {"method": "HSE06, with r²SCAN's change to the finer mesh in its energy", "higher_by_eV": {"HSE06": 0.29}, "net_spin_μB": 0, "structure": "One H lies between the sites, with 1 P at 1.42 Å. One Mg lies on a 4-fold site of In, with 4 P at 2.49 to 3.05 Å. Those two atoms are 4.48 Å apart."}}], "search": {"charges_tried": [-2, -1, 0, 1, 2], "r2SCAN_relaxations_in_the_small_cell": 268, "r2SCAN_relaxations_in_the_main_cell": 20, "HSE06_relaxations": 3}, "host_crystal": {"lattice": "relaxed in r²SCAN", "primitive_cell_Å": ["2.9536 -2.9536 0.0000", "-2.9536 0.0000 -2.9536", "2.9536 2.9536 0.0000"], "atoms_Å": ["In 0.0000 0.0000 0.0000", "P 1.4768 -1.4768 -1.4768"], "static_permittivity_in_r2SCAN_xx_yy_zz": [12.7, 12.7, 12.7], "supercells": {"small": {"atoms": 64, "nearest_image_Å": 11.8}, "main": {"atoms": 216, "nearest_image_Å": 17.7, "matrix": [[-3, -6, -3], [-3, 0, 3], [-3, 0, -3]], "k_point": [0.23, -0.23, -0.25]}, "large": {"atoms": 512, "nearest_image_Å": 23.6}}}, "run_times": ["search of many r²SCAN relaxations, four at a time, in the small cell, 9 runs (64 to 65 atoms): 757 to 2,867 s each on 16 vCPUs (AMD EPYC).", "r²SCAN relaxation, in the main cell, 21 runs: 4 to 27 s each on one H100.", "HSE06 band edges, in the primitive cell (2 atoms): 10 s on 32 vCPUs (AMD EPYC).", "r²SCAN band edges, in the primitive cell, 2 runs (2 atoms): 5 to 24 s each on 32 vCPUs (AMD EPYC).", "HSE06 relaxation, in the main cell, 4 runs: 12 to 15 s each on one H100.", "r²SCAN single point, in the main cell on 2×2×2 k-points, 8 runs: 9 to 15 s each on one H100.", "r²SCAN single point, in the main cell, 2 runs: 5 s each on one H100.", "r²SCAN relaxation, in the large cell, 2 runs: 12 to 19 s each on one H100."]}